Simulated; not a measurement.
{"material": "P-42₁c Pd₄Se(001) on Fm-3m LaSb(100)", "family": "joints between two conductors", "design": {"substrate": "LaSb", "film": "Pd4Se", "fit": 1}, "method": "One abrupt interface between two stoichiometric slabs in vacuum, at 0 K, with the film strained to the substrate. Indices are on the axes of each space group's standard setting. Each crystal was relaxed beforehand in r²SCAN+rVV10 in VASP. The learned potential PET-MAD ranked its faces and endings, and with D3 chose the arrangement, and but for magnetic metals and some other magnets set the film's thinning and inner displacements and each slab's far face, which DFT holds as they are. r²SCAN+rVV10 in our DFT code (PAW, 480 eV, dipole correction) relaxed up to 6 Å on each side of the interface, and the same atoms of each slab alone, for up to three pairs of endings. The values are those of the pair with the highest work of separation less the cost of its two cuts, which is the potential's less what the bare slabs gain in DFT.", "check_against_measurements": {"summary": "The works were compared with published values for 30 pairs. The 6 pairs of solid elements, whose values rest on estimated surface energies, were 0.27 J/m² off (root mean square), but the 24 of a metal on a carbide, nitride or boride, mostly measured as liquid drops and then raised by 28% (the median by which the solid metals' calculated surface energies exceed their liquids' measured surface tensions), were 1.3 J/m² too high on average, and their differences hardly beat predicting none (1.15 against 1.26 J/m²). The work functions of 41 faces, nearly all of elements, were 0.31 eV off, and 0.11 eV too low on average. Works between other compounds, and the distance, are unchecked. About a fifth of the library was added after this comparison: most of its magnets, ordered alloys and semimetals, every crystal of over 24 atoms, and those with Pr, Nd or a noble gas.", "properties": {"work of separation": {"bar": "missed, with an error in a change of 1.18 J/m², against a bar of 0.45 and 1.44 for predicting no change", "least_change_taken_as_resolved": "1.45 J/m²"}, "contact potential": {"bar": "missed, with an error in a change of 0.41 eV, against a bar of 0.30 and 0.82 for predicting no change", "least_change_taken_as_resolved": "0.45 eV"}}}, "warnings": ["Nothing tests how far the two crystals would react in time, or whether this interface could be grown. Other faces, endings or oxygen contents can give very different values."], "caution": "Some of these results are doubtful; see the notes after them.", "substrate": {"formula": "LaSb", "space_group": "Fm-3m", "lattice_lengths_A": [6.539, 6.539, 6.539], "face": "(100)", "cells_in_the_ending": 1, "outer_planes_before_relaxing": "LaSb, LaSb at 3.3 Å", "on_the_relaxed_bare_face": "each element's outermost atom lies at a depth of 0.0 Å for Sb and 0.1 Å for La", "bare_work_function_eV": 3.91}, "film": {"formula": "Pd4Se", "space_group": "P-42_1c", "lattice_lengths_A": [5.255, 5.255, 5.677], "face": "(001)", "cells_in_the_ending": 1, "outer_planes_before_relaxing": "Pd₂, Pd₂ at 1.1 Å, Se at 2.0 Å, Pd₂ at 2.8 Å", "on_the_relaxed_bare_face": "each element's outermost atom lies at a depth of 0.0 Å for Pd and 1.7 Å for Se", "note": "The lattice lengths are the unstrained crystal's, and the bare levels the strained film's.", "bare_work_function_eV": 4.75}, "fit": "4 cells of Pd₄Se(001) on 5 of LaSb(100), with [100] along [01-3], in 106.9 Å² and 140 atoms; the film is strained by −1.6% and −1.6% in the plane and +2.6% along its normal", "values": {"work_of_separation_J_per_m2": 2.39, "shortest_distance_across_A": 2.53, "contact_potential_eV": 0.84}, "standard_errors": {"contact_potential_eV": 0.07}, "definitions": {"work_of_separation_J_per_m2": "The energy to part the interface into two relaxed slabs, with the film still strained.", "shortest_distance_across_A": "The shortest distance between an atom of the substrate and one of the film.", "contact_potential_eV": "The film's work function less the substrate's, on the bare faces that join.", "standard_errors": "Rough allowances for tied endings, a field in a slab, charge in r²SCAN's bands or a semimetal's gap on the k-mesh. They aren't statistical, and leave out the method's own error."}, "search": ["the learned potential PET-MAD, with D3's dispersion, relaxed 48 placings of 3 pairs of endings, and has a work of separation of 2.42 J/m² for this one", "LaSb ends, before relaxing and in one cell of its face, in LaSb, LaSb at 3.3 Å", "Pd₄Se ends, before relaxing and in one cell of its face, in Pd₂, Pd₂ at 1.1 Å, Se at 2.0 Å, Pd₂ at 2.8 Å"], "other_endings": ["in the same DFT with Pd₄Se ending in Pd₂, Se at 0.9 Å, Pd₂ at 1.8 Å, Pd₂ at 2.8 Å, which ranks 0.36 J/m² behind: contact potential +1.13 eV and work of separation 2.06 J/m², with a bare work function of 5.04 eV for Pd₄Se and Pd–Sb nearest across (its joined cell's furthest atom, of Pd, moved 1.76 Å; less sure, for a rearranged joined cell)", "in the same DFT with Pd₄Se ending in Se, Pd₂ at 0.9 Å, Pd₂ at 2.0 Å, Se at 2.8 Å, which ranks 0.96 J/m² behind: contact potential +1.25 eV and work of separation 1.43 J/m², with a bare work function of 5.16 eV for Pd₄Se and Pd–Sb nearest across (its joined cell's furthest atom, of Pd, moved 2.05 Å; less sure, for a rearranged joined cell)"], "bonding": "shortest distance across 2.53 Å (Pd–Sb, the film's atom first); contacts within 1.17 times their covalent radii and 0.7 Å of both atoms' shortest: Pd–Sb 12.2 per nm² at 2.53–3.05 Å, Pd–La 14.0 per nm² at 2.56–3.54 Å", "structure": {"cell_A": [[4.624, 9.247, 0.0], [-9.247, 4.624, 0.0], [0.0, 0.0, 40.32]], "symbols": "La Sb La Sb La Sb La Sb La Sb La Sb La Sb La Sb La Sb La Sb La Sb La Sb La Sb La Sb La Sb La Sb La Sb La Sb La Sb La Sb Se Pd Pd Pd Pd Se Pd Pd Pd Pd Se Pd Pd Pd Pd Se Pd Pd Pd Pd Se Pd Pd Pd Pd Se Pd Pd Pd Pd Se Pd Pd Pd Pd Se Pd Pd Pd Pd Se Pd Pd Pd Pd Se Pd Pd Pd Pd Se Pd Pd Pd Pd Se Pd Pd Pd Pd Se Pd Pd Pd Pd Se Pd Pd Pd Pd Se Pd Pd Pd Pd Se Pd Pd Pd Pd Se Pd Pd Pd Pd Se Pd Pd Pd Pd Se Pd Pd Pd Pd Se Pd Pd Pd Pd", "substrate_atoms": 40, "positions_from_the_learned_potential_A": [[-2.31, 6.95, 7.57], [-4.63, 4.64, 7.41], [-4.62, 4.64, 10.7], [-2.32, 6.95, 10.73], [-2.33, 6.95, 13.98], [-4.58, 4.62, 14.02], [-4.89, 4.51, 17.48], [-2.1, 7.02, 17.79], [-2.31, 11.58, 7.57], [-4.63, 9.26, 7.41], [-4.62, 9.26, 10.7], [-2.32, 11.57, 10.73], [-2.33, 11.58, 13.87], [-4.62, 9.25, 14.02], [-4.63, 9.28, 17.57], [-2.41, 11.46, 16.9], [-6.94, 6.95, 7.57], [-0.0, 0.01, 7.41], [0.0, 0.01, 10.7], [-6.94, 6.95, 10.73], [-6.89, 6.93, 13.88], [4.59, 9.26, 14.03], [-8.97, 4.73, 17.49], [-6.81, 7.03, 16.92], [2.31, 6.95, 7.57], [-0.0, 4.64, 7.41], [0.0, 4.64, 10.7], [2.31, 6.95, 10.73], [2.35, 6.93, 13.97], [-0.02, 4.66, 13.9], [0.02, 4.43, 17.05], [2.01, 6.86, 17.89], [-2.31, 2.33, 7.57], [-0.0, 9.26, 7.41], [0.0, 9.26, 10.7], [-2.32, 2.32, 10.73], [-2.31, 2.31, 13.98], [0.02, 9.22, 13.91], [-0.01, 9.4, 17.06], [-2.32, 2.3, 17.52], [-1.21, 4.66, 32.91], [-1.0, 2.46, 31.89], [-1.38, 6.86, 31.88], [-2.76, 4.64, 31.0], [0.37, 4.67, 31.0], [-4.67, 3.5, 29.99], [-1.19, 6.16, 29.1], [-1.21, 3.16, 29.1], [1.06, 4.88, 28.01], [-3.46, 4.43, 28.02], [-1.2, 4.66, 27.12], [-0.97, 2.4, 26.21], [-1.43, 6.91, 26.21], [-2.73, 4.67, 25.11], [0.33, 4.64, 25.11], [-4.69, 3.54, 24.21], [-1.2, 6.16, 23.28], [-1.22, 3.12, 23.35], [1.06, 4.9, 22.3], [-3.48, 4.32, 22.1], [-1.18, 4.47, 21.32], [-0.87, 2.36, 20.03], [-1.48, 6.76, 20.45], [-2.45, 4.59, 19.01], [0.64, 4.88, 19.57], [1.11, 9.28, 32.91], [1.31, 7.09, 31.89], [-3.69, 2.23, 31.88], [-0.45, 9.27, 31.0], [2.68, 9.3, 31.0], [-2.36, 8.12, 29.99], [1.12, 10.78, 29.1], [1.1, 7.78, 29.1], [3.37, 9.51, 28.01], [-1.14, 9.05, 28.02], [1.11, 9.28, 27.12], [1.34, 7.02, 26.21], [-3.74, 2.29, 26.21], [-0.42, 9.3, 25.11], [2.64, 9.26, 25.11], [-2.35, 8.09, 24.24], [1.14, 10.83, 23.4], [1.11, 7.77, 23.31], [3.37, 9.57, 22.14], [-1.13, 9.01, 22.3], [1.07, 9.57, 21.32], [1.31, 7.28, 20.52], [-3.87, 2.38, 19.93], [-0.76, 9.16, 19.57], [2.5, 9.34, 19.08], [-5.83, 6.97, 32.91], [-5.62, 4.78, 31.89], [-6.01, 9.17, 31.88], [-7.38, 6.96, 31.0], [-4.26, 6.99, 31.0], [-0.05, 1.19, 29.99], [-5.81, 8.47, 29.1], [-5.83, 5.47, 29.1], [-3.57, 7.19, 28.01], [-8.08, 6.74, 28.02], [-5.82, 6.97, 27.12], [-5.59, 4.71, 26.21], [-6.05, 9.22, 26.21], [-7.35, 6.99, 25.11], [-4.3, 6.95, 25.11], [-0.03, 1.17, 24.21], [-5.81, 8.51, 23.33], [-5.85, 5.45, 23.3], [-3.58, 7.14, 22.26], [-8.15, 6.73, 22.13], [-5.83, 6.98, 21.34], [-5.58, 4.7, 20.32], [-6.03, 9.25, 20.41], [-7.38, 6.93, 19.41], [-4.22, 6.92, 19.4], [-3.52, 11.59, 32.91], [-3.31, 9.4, 31.89], [-8.32, 4.54, 31.88], [-5.07, 11.58, 31.0], [-1.94, 11.61, 31.0], [2.27, 5.81, 29.99], [-3.5, 13.1, 29.1], [-3.52, 10.09, 29.1], [-1.26, 11.82, 28.01], [-5.77, 11.36, 28.02], [-3.51, 11.59, 27.12], [-3.28, 9.34, 26.21], [-8.36, 4.6, 26.21], [-5.04, 11.61, 25.11], [-1.99, 11.57, 25.11], [2.26, 5.84, 24.24], [-3.49, 13.11, 23.31], [-3.52, 10.05, 23.35], [-1.18, 11.81, 22.12], [-5.77, 11.37, 22.25], [-3.5, 11.57, 21.37], [-3.32, 9.28, 20.46], [-8.43, 4.62, 20.34], [-5.11, 11.62, 19.44], [-2.03, 11.65, 19.41]], "relaxed_positions_A": [[-2.31, 6.95, 7.57], [-4.63, 4.64, 7.41], [-4.62, 4.64, 10.7], [-2.32, 6.95, 10.73], [-2.35, 6.93, 14.01], [-4.59, 4.61, 14.02], [-4.85, 4.48, 17.44], [-2.26, 6.91, 17.62], [-2.31, 11.58, 7.57], [-4.63, 9.26, 7.41], [-4.62, 9.26, 10.7], [-2.32, 11.57, 10.73], [-2.33, 11.56, 13.89], [-4.63, 9.24, 14.0], [-4.61, 9.26, 17.44], [-2.34, 11.4, 16.93], [-6.94, 6.95, 7.57], [-0.0, 0.01, 7.41], [0.0, 0.01, 10.7], [-6.94, 6.95, 10.73], [-6.91, 6.91, 13.9], [4.59, 9.24, 14.05], [-8.97, 4.69, 17.48], [-6.8, 7.0, 16.96], [2.31, 6.95, 7.57], [-0.0, 4.64, 7.41], [0.0, 4.64, 10.7], [2.31, 6.95, 10.73], [2.34, 6.92, 13.99], [-0.02, 4.64, 13.9], [0.0, 4.46, 17.06], [2.16, 6.84, 17.83], [-2.31, 2.33, 7.57], [-0.0, 9.26, 7.41], [0.0, 9.26, 10.7], [-2.32, 2.32, 10.73], [-2.32, 2.3, 14.01], [0.02, 9.21, 13.92], [0.01, 9.22, 17.13], [-2.33, 2.28, 17.66], [-1.22, 4.68, 32.92], [-1.01, 2.49, 31.9], [-1.39, 6.88, 31.89], [-2.77, 4.67, 31.0], [0.36, 4.7, 31.01], [-4.68, 3.52, 30.0], [-1.2, 6.18, 29.1], [-1.22, 3.18, 29.11], [1.05, 4.91, 28.02], [-3.47, 4.45, 28.03], [-1.21, 4.68, 27.13], [-0.98, 2.42, 26.22], [-1.44, 6.94, 26.22], [-2.74, 4.7, 25.12], [0.32, 4.66, 25.12], [-4.68, 3.53, 24.22], [-1.2, 6.18, 23.28], [-1.23, 3.17, 23.31], [1.06, 4.92, 22.27], [-3.49, 4.42, 22.16], [-1.21, 4.63, 21.3], [-0.92, 2.38, 20.16], [-1.51, 6.92, 20.27], [-2.46, 4.62, 19.03], [0.62, 4.81, 19.52], [1.1, 9.31, 32.92], [1.3, 7.11, 31.9], [-3.7, 2.26, 31.89], [-0.46, 9.29, 31.0], [2.67, 9.32, 31.01], [-2.37, 8.15, 30.0], [1.11, 10.81, 29.1], [1.09, 7.8, 29.11], [3.36, 9.53, 28.02], [-1.15, 9.08, 28.03], [1.1, 9.3, 27.13], [1.33, 7.05, 26.22], [-3.75, 2.31, 26.22], [-0.42, 9.32, 25.12], [2.63, 9.29, 25.12], [-2.36, 8.11, 24.23], [1.14, 10.84, 23.35], [1.09, 7.8, 23.3], [3.37, 9.56, 22.18], [-1.17, 9.03, 22.27], [1.08, 9.45, 21.32], [1.35, 7.19, 20.43], [-3.8, 2.43, 20.13], [-0.74, 9.41, 19.56], [2.55, 9.29, 19.1], [-5.84, 6.99, 32.92], [-5.63, 4.8, 31.9], [-6.02, 9.19, 31.89], [-7.39, 6.98, 31.0], [-4.27, 7.01, 31.01], [-0.06, 1.21, 30.0], [-5.82, 8.5, 29.1], [-5.84, 5.49, 29.11], [-3.58, 7.22, 28.02], [-8.09, 6.76, 28.03], [-5.83, 6.99, 27.13], [-5.6, 4.74, 26.22], [-6.06, 9.25, 26.22], [-7.36, 7.01, 25.12], [-4.31, 6.97, 25.12], [-0.06, 1.23, 24.21], [-5.83, 8.51, 23.34], [-5.84, 5.49, 23.33], [-3.55, 7.24, 22.2], [-8.12, 6.77, 22.2], [-5.83, 7.01, 21.34], [-5.57, 4.74, 20.4], [-6.06, 9.24, 20.34], [-7.41, 6.92, 19.43], [-4.29, 6.97, 19.36], [-3.53, 11.62, 32.92], [-3.32, 9.42, 31.9], [-8.33, 4.57, 31.89], [-5.08, 11.6, 31.0], [-1.95, 11.63, 31.01], [2.26, 5.84, 30.0], [-3.51, 13.12, 29.1], [-3.53, 10.11, 29.11], [-1.27, 11.84, 28.02], [-5.78, 11.39, 28.03], [-3.52, 11.61, 27.13], [-3.29, 9.36, 26.22], [-8.37, 4.62, 26.22], [-5.05, 11.63, 25.12], [-2.0, 11.6, 25.12], [2.25, 5.86, 24.23], [-3.51, 13.14, 23.36], [-3.53, 10.08, 23.36], [-1.2, 11.84, 22.19], [-5.79, 11.36, 22.22], [-3.51, 11.61, 21.4], [-3.31, 9.36, 20.36], [-8.42, 4.64, 20.43], [-5.02, 11.6, 19.42], [-2.05, 11.77, 19.42]], "largest_force_eV_per_A": 0.066}, "notes_on_the_results": {"warnings": ["LaSb has few states at its Fermi level, which its faces, strain or doping can therefore move, and it's calculated without spin–orbit coupling. On this k-mesh its slab shows a gap of 0.14 eV, within which that level is unsure, and the standard errors allow half of it."]}, "run_times": ["structure search with the learned potential PET-MAD and D3 (140 atoms): 300 s on 16 vCPUs (Intel Xeon).", "r²SCAN+rVV10 relaxation of a slab in our DFT code, 7 runs (40 to 140 atoms): 50 to 728 s each on 16 vCPUs (AMD EPYC, Intel Xeon).", "r²SCAN+rVV10 single point of a slab in our DFT code, 6 runs (100 to 140 atoms): 243 to 532 s each on 60 vCPUs (AMD EPYC).", "r²SCAN+rVV10 single point of a slab in our DFT code (40 atoms): 103 s on 16 vCPUs (AMD EPYC)."]}